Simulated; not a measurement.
{"formula": "TiCuZnSn", "space_group": "Pmmm", "property": "orbital make-up of the electronic states", "method": {"name": "r²SCAN, with Löwdin's projections of the states", "program": "our DFT code", "known_error": "In our tests on 61 crystals, our DFT code and VASP agreed within 0.05 eV on a centre and 1 point on a share nine times in ten, but another choice of orbitals often changes a share by 10 to 60% of itself, and typically moves a centre by 0.1 eV, or by 0.3 for an early metal's d and 0.7 for a metal's p."}, "notes": ["Our DFT code projects the states on free atoms' orbitals, made orthogonal by Löwdin's method, and our own script averages over energy, so counts and shares are approximate.", "A shell's centre is the mean energy of the middle 80% of its filled states, over all its element's atoms, and its marks are the means around their 10% and 90% points. Its count includes its share of the bonds, so a formally empty shell has one too.", "In our tests against measurement (in arXiv:1505.05245 and arXiv:2007.11150), r²SCAN put the d states of Zn and Cd 1.6 to 3.2 eV too high.", "Energies are from the Fermi level, and states are counted down to −12 eV, or −17 for Ti 3d, Zn 3d, Sn 5s and Sn 5p. A shell may have gaps between its marks, so its centre is a mean and needn't be a level. Weight in a distant band can pull a mark far out, and the centre too.", "Densities of states are of both spins, and are converged to about 5%, except beside narrow peaks and in dips. Those at the Fermi level are averaged over about 0.1 eV, so beside a steep edge they take in its tail.", "The rest of the states lies in shells that aren't named, such as most elements' outer s, or in no orbital, as between the atoms. Most metals' empty p shells aren't projected on, so their neighbours' counts and shares take in part of that weight.", "These states are calculated without spin–orbit coupling, which would split Sn 5p."], "values": {"filled_shells": {"Ti 3d": {"electrons_per_atom": 3.2, "centre_eV": -1.64, "lower_mark_eV": -4.9, "upper_mark_eV": -0.3}, "Cu 3d": {"electrons_per_atom": 9.7, "centre_eV": -3.15, "lower_mark_eV": -4.0, "upper_mark_eV": -2.1}, "Zn 3d": {"electrons_per_atom": 9.9, "centre_eV": -7.58, "lower_mark_eV": -7.7, "upper_mark_eV": -7.3}, "Sn 5s": {"electrons_per_atom": 1.5, "centre_eV": -8.23, "lower_mark_eV": -10.2, "upper_mark_eV": -3.4}, "Sn 5p": {"electrons_per_atom": 3.4, "centre_eV": -3.72, "lower_mark_eV": -7.0, "upper_mark_eV": -1.2}}, "states_at_the_fermi_level_per_eV_per_atom": 0.4, "mean_states_per_eV_per_atom_in_ranges_from_the_fermi_level": {"−1.5 to 0 eV": 0.56, "−0.3 to 0 eV": 0.39, "0 to 0.3 eV": 0.42, "0 to 1.5 eV": 0.58}, "shares_at_the_fermi_level_percent": {"Ti 3d": 73, "Sn 5p": 7, "Cu 3d": 5, "Zn 3d": 1, "the rest": 15}, "states_at_the_fermi_level_per_eV_per_atom_of_its_element": {"Ti 3d": 1.16, "Cu 3d": 0.086, "Zn 3d": 0.01, "Sn 5s": 0.003, "Sn 5p": 0.1}}, "structure": {"cell": {"a": 3.905, "b": 4.011, "c": 4.057}, "sites": [["Ti", "1a", 0, 0, 0], ["Cu", "1g", 0, 0.5, 0.5], ["Zn", "1d", 0.5, 0, 0.5], ["Sn", "1f", 0.5, 0.5, 0]], "relaxed_in": "r²SCAN", "starting_structure": "a calculated one from the Alexandria database"}, "ground_state": {"method": "r²SCAN", "program": "our DFT code", "energy_above_hull_meV_per_atom": 45, "magnetic_order": "none"}, "notes_on_the_results": {"notes": ["Within 1.5 eV of the Fermi level the density of states, per eV and atom and averaged over about 0.1 eV, is highest (1.25) at the upper end of that range. Within 1.5 eV of the Fermi level it is lowest (0.29) at +0.70 eV."]}, "run_times": {"this_property": ["Our DFT code, r²SCAN single point with density of states (4 atoms, 9×9×9 k-mesh, 4,352-point k-mesh for the density of states): 27 s on 4 vCPUs (AMD EPYC)."]}}